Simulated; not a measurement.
{"formula": "Ba3SrY8Cu4O20", "space_group": "Pm", "property": "Bader charges", "method": {"name": "r²SCAN+U (U = 3 eV on Cu), with Bader's analysis of the density", "program": "our DFT code", "known_error": "In our tests on over 100 crystals, our DFT code's and VASP's mean charges of an element differed by 0.01 e in the median, and by about 0.3 e at most, in perchlorates, where our DFT code's match a calculation with all the electrons."}, "notes": ["Sites are numbered by element in the order of the structure's list, and are given only where an element's atoms differ by 0.05 e or more.", "A Bader charge is not an oxidation state: in a salt it's usually smaller, and in an alloy it also counts how the atoms share the space.", "Our own script averages the atoms' charges, and gives any maximum of the density on a bond between two like atoms of a non-metal or metalloid to those atoms.", "The remaining notes are on the crystal's structure and ground state.", "In our tests on ten oxides and oxychlorides of divalent Cu, the gap in r²SCAN with a U missed measured ones by 0.4 eV on average, and was from 1.0 too narrow to 0.4 too wide.", "r²SCAN+U can choose the wrong magnetic order, or give one to a crystal that really has none."], "values": {"mean_charges_e": {"Ba": 1.54, "Sr": 1.62, "Y": 2.19, "Cu": 1.07, "O": -1.4}, "charges_of_unlike_sites_e": {"O1": -1.43, "O2": -1.45, "O3": -1.45, "O4": -1.44, "O5": -1.4, "O6": -1.38, "O7": -1.38, "O8": -1.4, "O9": -1.4, "O10": -1.39, "O11": -1.39, "O12": -1.39}, "mean_basin_volumes_Å3": {"Ba": 22.7, "Sr": 17.7, "Y": 12.0, "Cu": 9.8, "O": 13.4}}, "structure": {"cell": {"a": 7.141, "b": 5.65, "c": 12.126, "beta": 90.07}, "sites": [["Ba", "1a", 0, 0, 0], ["Ba", "1a", 0.3627, 0, 0.5012], ["Ba", "1b", 0.5006, 0.5, 0.3112], ["Sr", "1b", 0.852, 0.5, 0.8141], ["Y", "1a", 0.5365, 0, 0.832], ["Y", "1a", 0.5468, 0, 0.1172], ["Y", "1a", 0.8168, 0, 0.6195], ["Y", "1a", 0.8274, 0, 0.3322], ["Y", "1b", 0.0341, 0.5, 0.4807], ["Y", "1b", 0.046, 0.5, 0.1929], ["Y", "1b", 0.3143, 0.5, 0.6953], ["Y", "1b", 0.3258, 0.5, 0.9788], ["Cu", "1a", 0.1452, 0, 0.7471], ["Cu", "1a", 0.2163, 0, 0.2453], ["Cu", "1b", 0.6477, 0.5, 0.5681], ["Cu", "1b", 0.717, 0.5, 0.0652], ["O", "1a", 0.5118, 0, 0.3056], ["O", "1a", 0.8521, 0, 0.8075], ["O", "1b", 0.0078, 0.5, 1.0003], ["O", "1b", 0.3498, 0.5, 0.5071], ["O", "2c", 0.0738, 0.2472, 0.6355], ["O", "2c", 0.0958, 0.2435, 0.3382], ["O", "2c", 0.268, 0.2422, 0.8385], ["O", "2c", 0.2858, 0.2458, 0.1327], ["O", "2c", 0.5807, 0.2578, 0.6814], ["O", "2c", 0.5972, 0.2581, 0.9724], ["O", "2c", 0.7658, 0.2567, 0.4739], ["O", "2c", 0.7866, 0.2546, 0.178]], "relaxed_in": "r²SCAN+U (U = 3 eV on Cu)", "starting_structure": "a calculated one from the Materials Project"}, "ground_state": {"method": "r²SCAN+U", "program": "our DFT code", "energy_above_hull_meV_per_atom": 9, "magnetic_order": "ferrimagnetic"}, "notes_on_the_results": {"notes": ["The remaining notes are on the crystal's structure and ground state.", "Its opposed Cu moments are equal, as in an antiferromagnet, and it counts as ferrimagnetic only because no symmetry relates their sites."]}, "run_times": {"this_property": ["Our DFT code, r²SCAN+U single point with Bader charges (36 atoms, 80 k-points, spin-polarised): 2.2 min on 16 vCPUs (AMD EPYC)."]}}